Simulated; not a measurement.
{"formula": "Y2Hf2O5Se2", "space_group": "I4/mmm", "property": "point defect", "of": {"defect": "Zr on Y's site"}, "method": {"name": "HSE06 supercell at one k-point, with the atoms held where r²SCAN left them after a search in PBEsol, and corrected for its size", "program": "VASP 6.6.1, with our DFT code for the band gap and the permittivities, and pydefect 0.10.1 for the correction"}, "notes": ["Charges from +1 to −1 were calculated, in a supercell of 99 atoms whose images lie 11.8 Å apart. There, at one mean-value k-point, away from Γ, VASP relaxed 13 defect structures with PBEsol, and then, with r²SCAN, the best at each charge that the defect held. A relaxation stops, often at its first step in the second functional, once it is predicted to gain under 4 meV more in the first or 8 meV in the second, and that gain is counted. One that runs out of steps may have up to 50 meV left. The size correction (after Kumagai and Oba) uses a static permittivity of 13.2 to 16.7 by axis.", "Where Zr has a partly filled d or f shell, its levels are less sure, since its structures and spins come from semilocal functionals, and a hybrid too can misplace such a shell.", "Each charge's spin was chosen at a k-point that splits degenerate levels, and in PBEsol unless another came close there, so a higher one may be the true one. Only the nearest neighbours are listed, so longer bonds may be left out.", "The remaining notes are on the crystal's structure and ground state.", "The gap in r²SCAN is typically 20 to 30% too narrow, by our tests.", "With spin–orbit coupling a gap in r²SCAN is usually too narrow, so it needn't be nearer the real one than the gap without."], "caution": "Some of these results are doubtful; see the notes after them.", "structure": {"cell": {"a": 3.944, "c": 24.362}, "sites": [["Y", "4e", 0, 0, 0.3343], ["Hf", "4e", 0, 0, 0.0796], ["O", "2a", 0, 0, 0], ["O", "8g", 0, 0.5, 0.1031], ["Se", "4e", 0, 0, 0.2065]], "relaxed_in": "r²SCAN", "starting_structure": "a calculated one, made by putting other elements into a structure from the Materials Project or the Crystallography Open Database and relaxing it with the learned potential PET-OMat"}, "values": {"host_band_gap_eV": 3.1, "stable_charges": [1, 0, -1], "transition_levels": [{"charges": "+1/0", "above_valence_band_eV": 2.18, "below_conduction_band_eV": 0.91}, {"charges": "0/-1", "above_valence_band_eV": 3.04, "below_conduction_band_eV": 0.06}]}, "ground_state": {"method": "r²SCAN", "program": "our DFT code", "energy_above_hull_meV_per_atom": 35, "magnetic_order": "none"}, "notes_on_the_results": {"notes": ["VASP then ran HSE06 on three of the defect's structures and on the perfect cell, with the atoms held. Those are the states that were stable in r²SCAN or might become so, with any other spin that lay lowest in PBEsol but that neither of the two could hold, and the hybrid hasn't tested any other charge. The valence-band top is the perfect cell's highest level, moved by r²SCAN's step from its k-point to the true top, and the gap of 3.1 eV is HSE06's by our DFT code. These values leave out spin–orbit coupling, which narrows the ground state's gap by 0.14 eV.", "As the Fermi level rises through the gap, the defect's charge goes from +1 to 0, then −1. (+1/0) lies 2.18 eV above the valence-band top and 0.91 eV below the conduction-band bottom. (0/−1) lies 3.04 eV above the valence-band top and 0.06 eV below the conduction-band bottom.", "Counting from the valence-band top, the study from r²SCAN's energies, in the same gap, has (+1/0) at 2.19 eV; (0/−1) at 2.90 eV.", "At a charge of +1, it has 4 O at 2.37 Å and 5 Se at 2.87 to 3.10 Å, where Y had 4 O at 2.49 Å and 5 Se at 2.96 to 3.12 Å. At a charge of 0, with one unpaired electron and 90% of the atoms' spin on one Zr, it has 3 O at 2.30 to 2.56 Å and 5 Se at 2.80 to 2.97 Å, where Y had 4 O at 2.49 Å and 5 Se at 2.96 to 3.12 Å (of which 1 O is now 3.20 Å away), and lies 0.3 Å off the site. At a charge of −1, with two unpaired electrons and 69% of the atoms' spin on one Zr, it has 4 O at 2.36 Å and 4 Se at 3.06 Å, where Y had 4 O at 2.49 Å and 5 Se at 2.96 to 3.12 Å (of which 1 Se is now 3.65 Å away), and lies 0.4 Å off the site.", "The level (0/−1) lies so near the conduction-band bottom that the charge −1 may not be stable. HSE06 often makes so wide a gap too narrow, by a few tenths of an eV or, in the widest, by over 2 eV, so levels may lie further from one edge or both than is given, and one just inside the true gap may be missed."], "on_the_method": {"known_error": "Twenty donors' levels were 0.13 eV from measured ones on average, but the eight deeper than 0.1 eV were 0.3 off and the worst 1.2."}}, "run_times": {"this_property": ["Our DFT code, HSE06 single point (11 atoms, 49 k-points): 27 s on 16 vCPUs (AMD EPYC).", "Our DFT code, r²SCAN single point with band energies (11 atoms, 144 k-points, bands at 4 k-points): 10 s on 4 vCPUs (AMD EPYC).", "Our DFT code, r²SCAN DFPT Γ-point phonons, permittivity and Born charges with their ground state (11 atoms, 100 k-points, further k-points of its own for the field's response): 35 s on 16 vCPUs (AMD EPYC).", "pydefect, finite-size charge corrections, 15 runs: 2 to 3 s each on 4 vCPUs (AMD EPYC), summing to 35 s.", "Its runs, timed or not, include those on the perfect crystal, and the semilocal search for the defect's structures."]}}